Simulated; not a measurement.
{"formula": "Zr3Ru2Pt", "space_group": "P4/mmm", "property": "relaxed structure and formation energy", "method": {"name": "r²SCAN", "program": "dft", "known_error": "On alloys and other crystals with few anions or none in our tests, it missed measured formation enthalpies by 0.05 eV per atom and volumes by 1.5% on average. Its competing phases and elements may have used any of our builds. Put on one zero, their energies agreed within 0.13 meV per atom in nine of ten, but about one magnetic run in fifty ended in another state."}, "notes": ["The values with spin–orbit coupling rest on a further run, with no atom moved. All the others leave it out.", "The hull is built from a list of measured and predicted phases of these elements, in the same method. Most of those were relaxed by a learned potential and then loosely by DFT, which in a few left the potential's cell as it was.", "In our tests the cohesive energies of 22 transition metals missed by 0.4 eV per atom on average, and a compound carries its elements' errors in proportion.", "The states at the Fermi level are averaged over about 0.1 eV.", "A label such as Zr1 counts that element's sites, in the structure's order.", "The formation energy is relative to ω-Zr (lower in r²SCAN than its usual form), hcp Ru and fcc Pt.", "Our list of phases has no other structure of this formula, so none was compared."], "structure": {"cell": {"a": 3.249, "c": 10.098}, "sites": [["Zr", "1a", 0, 0, 0], ["Zr", "2g", 0, 0, 0.3261], ["Ru", "2h", 0.5, 0.5, 0.1633], ["Pt", "1d", 0.5, 0.5, 0.5]], "relaxed_in": "r²SCAN", "before_relaxation": {"source": "a calculated one from the Alexandria database", "space_group": "P4/mmm", "cell": {"a": 3.234, "c": 10.345}, "sites": [["Zr", "1a", 0, 0, 0], ["Zr", "2g", 0, 0, 0.3237], ["Ru", "2h", 0.5, 0.5, 0.1617], ["Pt", "1d", 0.5, 0.5, 0.5]]}}, "values": {"formation_energy_eV_per_atom": -0.782, "energy_above_hull_meV_per_atom": 100, "cohesive_energy_eV_per_atom": 6.67, "band_gap_eV": 0.0, "states_at_fermi_level_per_eV_per_atom": 0.64, "unenhanced_sommerfeld_coefficient_mJ_per_K2_per_mol_of_atoms": 1.5, "density_g_per_cm3": 10.45, "volume_Å3_per_atom": 17.76, "magnetic_order": "none", "formation_energy_with_spin_orbit_eV_per_atom": -0.775, "band_gap_with_spin_orbit_eV": 0.0, "states_at_fermi_level_with_spin_orbit_per_eV_per_atom": 0.65, "dimensions_of_bonding": 3, "is_polar": false, "nearest_neighbours_Å": {"Zr–Ru": 2.82, "Zr–Pt": 2.89}, "neighbours": {"Zr1": "8 Ru at 2.83 Å and 6 Zr (4 at 3.25 and 2 at 3.29 Å)", "Zr2": "4 Ru at 2.82 Å, 4 Pt at 2.89 Å and 6 Zr (4 at 3.25, 1 at 3.29 and 1 at 3.51 Å)", "Ru": "8 Zr (4 at 2.82 and 4 at 2.83 Å) and 5 Ru (4 at 3.25 and 1 at 3.30 Å)", "Pt": "8 Zr at 2.89 Å and 4 Pt at 3.25 Å"}, "shortest_distances_of_other_pairs_Å": {"Ru–Pt": 3.4}, "lowest_mixture_of_other_formulas": [{"formula": "ZrRu", "space_group": "Pm-3m", "share_of_atoms": 0.667, "formation_energy_eV_per_atom": -0.72, "structure_is_from": "the Materials Project"}, {"formula": "ZrPt", "space_group": "Cmcm", "share_of_atoms": 0.333, "formation_energy_eV_per_atom": -1.207, "structure_is_from": "the Materials Project"}], "energy_above_that_mixture_meV_per_atom": 100}, "notes_on_the_results": {"notes": ["DFT reaches this structure both by itself and after a learned potential has taken the relaxation's first steps. No distortion of lower symmetry was looked for, except any that an order of spins or orbitals brings, so the crystal may be unstable against one.", "No lower state came from starting with parallel or opposed spins. The first, coarse run had moments, which died in the relaxation."]}, "run_times": {"relaxation_and_ground_state": ["The learned potential PET-MAD, first guess at the structure, which DFT may not use (6 atoms): 13 s on 4 vCPUs (Intel Xeon).", "r²SCAN single point, 11 runs: from 4 s (6 atoms, 288 k-points, light settings) to 28 s (12 atoms, 144 k-points, spin-polarised, light settings) on 4 vCPUs, summing to 2.6 min.", "r²SCAN relaxation, 3 runs (6 atoms): from 9 s (864 k-points, 4 steps) to 16 s (384 k-points, spin-polarised, 8 steps) on 16 vCPUs, summing to 40 s.", "r²SCAN relaxation (6 atoms, 144 k-points, 6 steps): 11 s on 4 vCPUs (Intel Xeon).", "r²SCAN single point with band energies (6 atoms, 432 k-points, bands at 205 k-points): 18 s on 4 vCPUs (Intel Xeon).", "r²SCAN single point with density of states (6 atoms, 243 k-points, 1,944-point k-mesh for the density of states): 18 s on 4 vCPUs (Intel Xeon).", "r²SCAN+SOC single point with density of states (6 atoms, 243 k-points, 1,944-point k-mesh for the density of states): 16 s on 16 vCPUs (Intel Xeon).", "Together these used 29 vCPU-minutes."]}}